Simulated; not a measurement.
{"formula": "Zn3Mn3O8", "space_group": "C2/m", "property": "surface energy and band edges", "of": {"face": "(1 1 -1)", "terminations": ["Mn2O4, with Zn at 1.16 Å beneath it as cut", "Zn, with 2 O at 0.76 Å beneath it as cut"]}, "method": {"name": "r²SCAN on a slab, with HSE06 for the band edges that are marked so", "program": "dft", "known_error": "Magnets with a gap are untested, and on ten faces of other crystals ionisation energies were on average 0.8 eV too low in r²SCAN and 0.4 eV off in HSE06, and up to 1.7 and 1.1 too low."}, "notes": ["The slab was started in the crystal's magnetic order, and no other was tried at the face.", "The band edges given are the crystal's own.", "The surface stress is rough: in our test on one face of a metal, it went from 0.8 to 1.9 N/m with the mesh and the thickness.", "The moments are sizes, for each element's outermost atoms, however deep those lie. Each is within a sphere whose radius is about 0.4 of its atom's shortest bond, so a change in that bond at the face changes the value by that alone.", "The cut breaks 8.6 Mn–O (1.92 to 2.18 Å) and 8.6 Zn–O (1.95 to 2.11 Å) bonds per nm², for the two new faces together.", "The slab's two sides differ, so its energy and stress are their means, and any pair of numbers is in the order of the terminations.", "The slab's atoms weren't shaken in DFT, so any distortion that orders the orbitals at the face may have been missed. In our tests with a U on six faces whose ions have a choice of orbitals, shaking lowered two surface energies, by 12 and 23%.", "The slab is bare and stoichiometric. A learned potential (PET-OMat) chose its cut and starting positions, from which r²SCAN relaxed it, with its middle held. A reconstruction may have been missed.", "The remaining notes are on the crystal's structure and ground state.", "r²SCAN can choose the wrong magnetic order, or give one to a crystal that really has none."], "caution": "Some of these results are doubtful; see the notes after them.", "values": {"mean_surface_energy_J_per_m2": 1.0, "ionisation_energy_eV": [5.54, 4.18], "electron_affinity_eV": [5.43, 4.07], "ionisation_energy_hse06_eV": [6.98, 4.88], "electron_affinity_hse06_eV": [5.49, 3.4], "work_function_eV": [5.55, 4.19], "mean_tensile_surface_stress_averaged_over_directions_N_per_m": 1.9, "outer_atoms_move_out_from_slab_middle_A": [{"O": {"least": -0.45, "greatest": -0.01}, "Mn": -0.13}, {"Zn": -0.62}], "moment_within_spheres_of_topmost_atoms_μB": [{"Mn": 3.23}, {"Mn": 3.15}], "their_moment_within_spheres_in_the_crystal_μB": [{"Mn": {"least": 2.6, "greatest": 3.28}}, {"Mn": 3.28}]}, "structure": {"cell": {"a": 10.101, "b": 5.961, "c": 6.005, "beta": 125.58}, "sites": [["Zn", "2a", 0, 0, 0], ["Zn", "4i", 0.3751, 0, 0.6012], ["Mn", "2c", 0, 0, 0.5], ["Mn", "4e", 0.25, 0.25, 0], ["O", "4i", 0.231, 0, 0.7173], ["O", "4i", 0.2466, 0, 0.1988], ["O", "8j", 0.0142, 0.2257, 0.7437]], "relaxed_in": "r²SCAN", "starting_structure": "a guess, made by putting other elements into another crystal's structure, and relaxing or resizing it with learned potentials", "slab": {"atoms": 70, "thickness_A": 21.2, "surface_cell": {"a": 5.86, "b": 5.93, "gamma": 91.7}}}, "ground_state": {"method": "r²SCAN", "program": "dft", "energy_above_hull_meV_per_atom": 18, "magnetic_order": "ferromagnetic", "kind_of_order_is_decided_in_this_method": false}, "notes_on_the_results": {"notes": ["Relaxing forms new Zn–O bonds of 2.06 Å in place of severed ones.", "The slab has no gap. That may be because its faces have states of their own or charge passes between them, but also because its d or f electrons have filled other orbitals than in the crystal, so all its values are doubtful.", "HSE06 was run on a mesh that is coarse for a slab with no gap, so its band edges are less sure.", "HSE06 changes the step in potential across the face by 0.6 eV, far more than usual, so its band edges are less sure.", "The surface stress isn't converged with thickness: a thinner slab gives 1.2 N/m.", "In r²SCAN+U (U = 1.7 eV on Mn) the crystal has a gap of 0.25 eV. Here it's relaxed and cut without the U, which our slabs keep only for closed shells, or for magnets with a clear gap. The slab's d or f electrons may still have settled in other orbitals than the crystal's, which isn't checked directly.", "Another cut of this face gives 0.94 J/m², as the mean of its two sides.", "The remaining notes are on the crystal's structure and ground state.", "The magnetic order is undecided, since the lowest states are too close to rank with confidence.", "The gap depends on the order: in r²SCAN and on the same k-points, another state, with opposed spins and no net moment, has a gap that is 0.31 eV wider.", "Without a U, the gap in r²SCAN of a compound with moments on an open d shell can be several times too narrow."]}, "run_times": {"this_property": ["The learned potential PET-OMat, first guess at the structure, which DFT may not use (14 atoms): 9 s on 4 vCPUs (AMD EPYC).", "The learned potential PET-OMat, screening and relaxations of candidate slabs, 3 runs (at most 96 atoms): from 2.6 min (1 face) to 5.0 min (12 faces) on 16 vCPUs (Intel Xeon), summing to 11 min.", "r²SCAN single point, 35 runs (spin-polarised): from 10 s (14 atoms, 175 k-points) to 22 min (70 atoms, 100 k-points, cell with vacuum) on 16 vCPUs (Intel Xeon), summing to 2.8 h.", "r²SCAN single point (140 atoms, 49 k-points, spin-polarised, cell with vacuum): 39 min on 32 vCPUs (Intel Xeon).", "r²SCAN relaxation in a fixed cell, 14 runs (spin-polarised, cell with vacuum): from 81 s (42 atoms, 16 k-points, 7 steps) to 26 min (70 atoms, 49 k-points, 11 steps) on 16 vCPUs (Intel Xeon), summing to 91 min.", "HSE06 single point with band energies (14 atoms, 48 k-points, bands at 2 k-points, spin-polarised): 42 s on 16 vCPUs (Intel Xeon).", "r²SCAN single point with band energies, 2 runs (14 atoms, bands at 1 k-point, spin-polarised): 15 s (48 k-points) and 28 s (5×5×5 k-mesh) on 4 vCPUs (Intel Xeon).", "r²SCAN single point with band energies, 5 runs (spin-polarised, cell with vacuum): from 7.8 min (70 atoms, 25 k-points, bands at 38 k-points) to 14 min (140 atoms, 16 k-points, bands at 20 k-points) on 16 vCPUs (Intel Xeon), summing to 59 min.", "HSE06 single point, 6 runs (spin-polarised, cell with vacuum): from 3.9 min (42 atoms, 9 k-points) to 22 min (84 atoms, 6 k-points) on 16 vCPUs (Intel Xeon), summing to 70 min.", "Together these used 126 vCPU-hours.", "These runs were for 6 cuts of its faces together."]}}